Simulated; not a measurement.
{"series": "Guests making the same hops into vacancies of amorphous W₃₆Si₁₄N₅₀, in which only the guest changes", "guest": "W", "host": "amorphous W₃₆Si₁₄N₅₀", "what": "One W atom on a site of W, hopping into a vacancy of that site's element beside it. A real glass needn't diffuse by vacancies, which can close up, above all when it's warm.", "method": "Plane-wave PAW DFT in our DFT code, in neutral cells at the host's own lattice, with a Gaussian smearing of 0.1 eV and no vibrational terms. r²SCAN relaxed the atoms to about 0.025 eV/Å, and ran climbing-image elastic bands to 0.06, at the one k-point (¼, ¼, ¼) and without the program's default test that a top has only one unstable direction. Its energies are single points with a search for lower electronic states, on a shifted 2×2×2 mesh, with a smooth cutoff centred on 510 eV, and are extrapolated to no smearing. PBEsol and RPBE have the same structures, scaled to the host's volume in that functional, with no relaxation or search of their own, so a very low barrier can come out negative. They start from r²SCAN's state, or for a foreign guest from V to Ni afresh, with a moment on it.", "search": "The learned potential PET-MAD-S 1.6 tried 24 random vacancies, each with up to three of its nearest like atoms. 24 stayed open at both ends of a hop with a barrier, and each took its easiest such hop. r²SCAN ran 12 of them for the host's own atom, and these are among those that it confirmed. So they aren't a fair sample of all its sites, and probably favour that atom over a guest. A guest starts from that atom's band. The potential also relaxed three bowed paths for it, and r²SCAN ran the lowest that went another way, if that was about as low. Other neighbours' hops, and the vacancy's way back round the guest, weren't tried.", "definitions": "The substitution energy is that of exchanging a host atom for the guest, with both elements as reservoirs. It and the binding count from any lower state to which the host relaxed once its atom was put back (host_settled_by_eV). A vacancy's formation energy is against its own element too. The binding is positive where the guest makes the vacancy cheaper to form. The barrier is the path's top over its start. The activation over the host's own atom is the guest's barrier, less that atom's on the same hop and less the binding. An element's reference is its crystal, relaxed in each functional: body-centred cubic W. A rate is (kT/h) exp(−barrier/kT), with that prefactor assumed, for a guest that is already at the start. It ignores the hop back, and so is no rate of diffusion. Neighbours lie within 0.45 Å of the sum of the two covalent radii. Charges and volumes are Bader's, and are null where the program warned of unstable basins at or beside the guest, and for Be, whose charges proved erratic. Moments are Hirshfeld's, and in a host that is otherwise no magnet a small one on the cell alone may be an artefact. atoms_near lists those within 3.6 Å of the guest, by their x, y and z from it in Å. band is at the one k-point, and gives each image's distance of the guest from its start in Å, and its energy in eV. Of the other bands, an unfinished one was usually stopped as too high, so its top is no saddle, and one to no well ends under 0.05 eV below its top. band's_warnings are the program's own codes. estimated_change_at_a_relaxed_volume_eV comes from the pressures and the bulk modulus, and isn't included in any value.", "lab_check": "This sort of host hasn't been checked. In metallic glasses, changes between guests in the main method's mean activation over the host's own atom missed those in measured activation energies of diffusion by 105% of their size.", "known_errors": "Sites differ, and one guest's barriers in one host scatter by a median 60% of their mean. A missed path leaves a barrier too high. Twice as many bowed paths from another seed moved 48 barriers by a mean of 0.000 eV (0.0% of their mean size). Going from the one k-point to the mesh moved 1309 barriers of voids and vacancies by a mean of 0.05 eV (5% of their mean size), and a 3×3×3 mesh then moved 16 voids' barriers by a mean of 0.02 eV (1% of their mean size). VASP's r²SCAN, on the same structures, differed from 23 barriers by a mean of 0.005 eV (0.5% of their mean size). The test of a top's order left 13 voids' barriers unchanged, 12 of them in metallic glasses. Three more, in trial cells of nitrides, gave no comparison, as the repeat found a lower start. No larger cell was tried.", "the_host": {"cells": "3 periodic cells with no surface, chosen from four or five for a low energy and no strong Bragg peak, though so small a cell can be partly ordered or demixed. Learned potentials quenched them from the melt (NEP89, under 1 GPa, at about 100 K/ps; PET-MAD-S 1.6 at about 200 K/ps), with springs to keep hot anions from pairing. The learned PET-MAD-S 1.6 annealed each briefly and kept whichever of 410 or more local disturbances, swaps of unlike atoms among them, lowered it, and r²SCAN relaxed it to about zero stress. Such a glass can still settle further, and a deposited film can be more porous, less pure or crystalline.", "atoms_in_a_cell": {"N": 56, "Si": 16, "W": 40}, "in_r²SCAN_without_spin": {"density_g_cm3": 10.64, "one_cell's_rough_bulk_modulus_GPa": 210, "states_at_the_Fermi_level_per_eV_and_atom": 0.23}}, "hops": [{"hop": 1, "cell": 1, "between_sites_of": "W", "vacancy's_formation_energy_with_no_guest_eV": {"PBEsol": 1.79, "RPBE": 0.91}, "in_r²SCAN": {"at_the_start": {"neighbours": {"N": {"count": 1, "shortest_Å": 1.96, "mean_Å": 1.96}, "Si": {"count": 3, "shortest_Å": 2.46, "mean_Å": 2.63}, "W": {"count": 4, "shortest_Å": 2.6, "mean_Å": 2.89}}, "charge_e": 0.81, "volume_Å³": 18.0, "moment_μB": 0.0, "cell's_moment_μB": 0.5, "atoms_near": "N -0.63 -1.60 0.92; Si 0.58 -0.68 -2.30; W 2.31 -1.14 -0.38; Si 0.40 1.85 1.82; Si 2.29 1.45 -0.78; N 0.95 2.03 -1.72; W 0.43 -2.81 -0.52; W -2.65 -1.00 0.69; W -1.67 0.34 -2.67; N 2.57 -1.17 1.56; N -2.49 -1.48 -1.47; N 0.45 3.29 0.99; N 1.59 1.19 2.95"}, "at_the_top": {"neighbours": {"N": {"count": 1, "shortest_Å": 2.18, "mean_Å": 2.18}, "Si": {"count": 3, "shortest_Å": 2.43, "mean_Å": 2.51}, "W": {"count": 4, "shortest_Å": 2.58, "mean_Å": 3.0}}, "volume_Å³": 19.0, "moment_μB": 0.3, "cell's_moment_μB": 0.6, "moment's_size_in_each_method_μB": {"r²SCAN": 0.3, "PBEsol": 0.0, "RPBE": 0.0}, "atoms_near": "N 0.81 1.50 -1.36; Si 0.41 -1.27 -2.03; Si 2.29 1.00 -0.50; Si 0.35 1.34 2.15; W 2.08 -1.54 -0.02; W -1.80 -0.13 -2.42; N -1.14 -2.63 1.02; N 0.34 2.78 1.29; W -2.66 -1.28 0.91; W 0.29 -3.28 -0.21; N -2.59 -1.93 -1.18; N 2.42 -1.68 1.86; N -2.73 1.71 -1.40"}, "moving_most_across_the_top": "the guest", "at_the_end": {"neighbours": {"N": {"count": 4, "shortest_Å": 2.03, "mean_Å": 2.14}, "Si": {"count": 1, "shortest_Å": 2.52, "mean_Å": 2.52}, "W": {"count": 5, "shortest_Å": 3.06, "mean_Å": 3.19}}, "charge_e": 1.48, "volume_Å³": 16.2, "moment_μB": 0.4, "cell's_moment_μB": 0.5, "moment's_size_in_each_method_μB": {"r²SCAN": 0.4, "PBEsol": 0.0, "RPBE": 0.0}}, "jump_Å": 2.08, "neighbours_left_behind": 5, "other_atoms_that_moved_over_1_Å": [], "band": [[0.0, 0.0], [0.2, 0.3], [0.6, 0.5], [1.0, -0.31], [1.0, -0.51], [1.2, 0.09], [1.9, -0.98], [2.1, -1.33]], "moved_with_spin": false, "rise_in_the_cell's_pressure_from_start_to_top_GPa": 0.68, "estimated_change_at_a_relaxed_volume_eV": {"barrier": -0.03}}}, {"hop": 2, "cell": 1, "between_sites_of": "W", "vacancy's_formation_energy_with_no_guest_eV": {"r²SCAN": 1.12, "PBEsol": 1.57, "RPBE": 0.66}, "in_r²SCAN": {"at_the_start": {"neighbours": {"N": {"count": 4, "shortest_Å": 1.89, "mean_Å": 2.01}, "Si": {"count": 1, "shortest_Å": 2.9, "mean_Å": 2.9}, "W": {"count": 7, "shortest_Å": 2.78, "mean_Å": 3.19}}, "charge_e": 1.82, "volume_Å³": 12.9, "moment_μB": 0.0, "atoms_near": "N -1.88 0.22 0.09; N 0.15 -1.95 -0.08; N 0.27 1.49 -1.43; N 1.64 1.06 0.82; W -0.03 -1.91 -2.01; W 0.77 -0.26 2.75; Si 2.81 0.59 -0.44; N -1.33 -0.55 -2.62; N -1.34 0.09 2.72; W 1.68 0.52 -2.70; W -1.41 1.44 -2.52; N 2.15 -1.67 1.83; W 0.58 -2.86 1.69; W -2.89 -1.03 -1.45; Si 1.72 2.76 1.23; W -2.98 0.93 1.55"}, "at_the_top": {"neighbours": {"N": {"count": 5, "shortest_Å": 1.86, "mean_Å": 2.24}, "W": {"count": 7, "shortest_Å": 2.8, "mean_Å": 3.13}}, "charge_e": 1.7, "volume_Å³": 13.9, "moment_μB": 0.0, "atoms_near": "N 0.93 -1.49 -0.62; N -1.13 1.30 -0.97; N -0.45 0.90 1.86; N -1.96 -1.62 -0.62; N 2.11 1.56 0.17; W 1.74 0.37 2.16; W 1.35 -2.27 1.26; W -2.28 1.72 0.71; W 0.71 -1.30 -2.55; W -2.17 -0.31 -2.05; N -0.98 -2.66 1.71; N -0.62 0.00 -3.32; N 3.00 -1.17 1.26; W -0.63 1.87 -2.99"}, "moving_most_across_the_top": "the guest", "at_the_end": {"neighbours": {"N": {"count": 5, "shortest_Å": 2.06, "mean_Å": 2.12}, "W": {"count": 9, "shortest_Å": 2.63, "mean_Å": 3.04}}, "charge_e": 1.6, "volume_Å³": 13.0, "moment_μB": 0.0}, "jump_Å": 2.58, "neighbours_left_behind": 5, "other_atoms_that_moved_over_1_Å": [], "band": [[0.0, 0.0], [0.1, 0.05], [0.1, 0.43], [1.1, 1.5], [1.9, 0.61], [2.3, -0.1], [2.4, -0.14], [2.6, -0.4]], "moved_with_spin": false, "rise_in_the_cell's_pressure_from_start_to_top_GPa": -0.1, "estimated_change_at_a_relaxed_volume_eV": {"barrier": 0.0}}}, {"hop": 3, "cell": 2, "between_sites_of": "W", "in_r²SCAN": {"at_the_start": {"neighbours": {"N": {"count": 4, "shortest_Å": 2.02, "mean_Å": 2.18}, "Si": {"count": 2, "shortest_Å": 2.46, "mean_Å": 2.62}, "W": {"count": 6, "shortest_Å": 2.92, "mean_Å": 3.05}}, "charge_e": null, "moment_μB": 0.0, "cell's_moment_μB": 0.2, "atoms_near": "N 0.68 -1.57 1.07; N -0.16 0.57 -2.03; N 0.92 1.08 1.77; N -0.36 -1.83 -1.36; Si -1.62 1.74 0.63; Si 0.49 -0.98 -2.56; W -2.68 -0.66 0.94; W 2.22 -1.88 -0.35; W -0.02 2.50 -1.54; W 2.38 -0.36 1.70; W 1.67 2.39 0.51; Si -2.02 -2.13 -1.62; N 2.00 2.24 -1.56; N 2.26 -1.10 -2.39; N -2.59 -2.46 0.02"}, "at_the_top": {"neighbours": {"N": {"count": 3, "shortest_Å": 1.97, "mean_Å": 2.21}, "Si": {"count": 1, "shortest_Å": 2.38, "mean_Å": 2.38}, "W": {"count": 8, "shortest_Å": 2.79, "mean_Å": 3.16}}, "charge_e": 0.96, "volume_Å³": 17.3, "moment_μB": 0.0, "atoms_near": "N 1.34 0.90 1.12; N 0.86 -1.79 -0.06; Si -1.77 1.45 -0.63; N -0.78 0.87 2.41; W 1.68 2.18 -0.41; W 2.63 -0.62 0.86; W -2.71 -0.99 -0.10; W 0.26 2.42 1.86; W -0.10 2.06 -2.43; N -0.33 -2.22 -2.53; N -0.14 0.37 -3.36; W 2.19 -2.14 -1.54; W -2.61 1.28 1.90"}, "moving_most_across_the_top": "the guest", "at_the_end": {"neighbours": {"N": {"count": 4, "shortest_Å": 2.05, "mean_Å": 2.08}, "Si": {"count": 1, "shortest_Å": 2.81, "mean_Å": 2.81}, "W": {"count": 7, "shortest_Å": 2.64, "mean_Å": 3.05}}, "charge_e": 1.43, "volume_Å³": 14.9, "moment_μB": 0.0}, "jump_Å": 2.39, "neighbours_left_behind": 7, "other_atoms_that_moved_over_1_Å": [], "band": [[0.0, 0.0], [0.1, 0.17], [0.6, 1.11], [1.1, 1.94], [1.5, 1.44], [1.8, 0.92], [2.2, -0.11], [2.4, -0.57]], "moved_with_spin": false, "rise_in_the_cell's_pressure_from_start_to_top_GPa": 0.95, "estimated_change_at_a_relaxed_volume_eV": {"barrier": 0.01}}}, {"hop": 4, "cell": 3, "between_sites_of": "W", "in_r²SCAN": {"at_the_start": {"neighbours": {"N": {"count": 4, "shortest_Å": 1.95, "mean_Å": 2.01}, "Si": {"count": 2, "shortest_Å": 2.87, "mean_Å": 2.89}, "W": {"count": 4, "shortest_Å": 2.79, "mean_Å": 2.91}}, "charge_e": 1.82, "volume_Å³": 12.6, "moment_μB": 0.0, "atoms_near": "N 0.46 1.81 0.56; N 1.82 -0.75 -0.12; N 0.04 0.18 -2.01; N 0.10 -1.22 1.70; W -1.52 -0.13 2.33; W -1.87 0.89 -1.88; Si -0.97 -2.69 0.26; Si -1.00 2.71 0.36; W 1.46 -2.54 0.60; W -2.83 -1.11 -0.41; Si 0.97 -0.82 -3.03; N -2.18 1.97 1.48; Si 2.01 2.58 0.62; Si 3.21 -0.76 -1.12"}, "at_the_top": {"neighbours": {"N": {"count": 4, "shortest_Å": 1.9, "mean_Å": 1.97}, "Si": {"count": 1, "shortest_Å": 2.74, "mean_Å": 2.74}, "W": {"count": 2, "shortest_Å": 2.92, "mean_Å": 2.93}}, "charge_e": 2.13, "volume_Å³": 13.8, "moment_μB": 0.0, "cell's_moment_μB": 0.7, "atoms_near": "N 1.09 -1.28 -0.89; N -0.76 -1.44 1.04; N -0.56 1.85 -0.13; N 1.82 1.07 0.13; Si 0.99 2.55 -0.14; N -0.86 0.13 -2.68; W 0.32 -2.90 -0.05; W -2.47 -0.29 1.59; N 1.12 -0.34 2.90; Si 2.39 -1.06 -1.99; Si -2.06 2.62 -0.30; Si -2.01 -2.82 -0.67; Si 3.52 0.56 -0.11"}, "moving_most_across_the_top": "the guest", "at_the_end": {"neighbours": {"N": {"count": 5, "shortest_Å": 1.94, "mean_Å": 2.0}, "Si": {"count": 1, "shortest_Å": 2.73, "mean_Å": 2.73}, "W": {"count": 5, "shortest_Å": 2.95, "mean_Å": 3.28}}, "charge_e": 2.21, "volume_Å³": 12.0, "moment_μB": 0.0}, "jump_Å": 2.06, "neighbours_left_behind": 5, "other_atoms_that_moved_over_1_Å": [], "band": [[0.0, 0.0], [0.1, 0.18], [0.3, 0.54], [0.6, 1.14], [0.9, 1.43], [1.3, 1.8], [1.7, 0.97], [2.0, 0.18], [2.1, 0.0]], "moved_with_spin": false, "rise_in_the_cell's_pressure_from_start_to_top_GPa": 0.48, "estimated_change_at_a_relaxed_volume_eV": {"barrier": 0.01}}}], "run_times": ["r²SCAN relaxations and elastic bands in our DFT code, for a hop into a vacancy, 4 runs (111 atoms): 37 to 59 s each on one H200.", "searches for lower electronic states, and single points in r²SCAN, PBEsol and RPBE, in our DFT code, 6 runs (111 to 112 atoms): 36 to 115 s each on one H200.", "r²SCAN relaxation of an element's crystal in our DFT code (1 atoms): 9 s on 8 vCPUs (AMD EPYC).", "PBEsol relaxation of an element's crystal in our DFT code (1 atoms): 7 s on 8 vCPUs (AMD EPYC).", "RPBE relaxation of an element's crystal in our DFT code (1 atoms): 8 s on 8 vCPUs (AMD EPYC).", "searches for lower electronic states, and single points in r²SCAN, PBEsol and RPBE, in our DFT code (112 atoms): 33 s on one H100."]}